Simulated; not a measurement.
{"formula": "Al", "space_group": "Fm-3m", "property": "sound speeds, the Debye temperature, and rough estimates of the thermal conductivity", "method": {"name": "Christoffel's equation for sound, starting from the crystal as relaxed in RPBE", "program": "dft", "run_in": "RPBE", "by_quantity": ["Debye temperature, longitudinal speed of sound, transverse speed of sound: RPBE, from the elastic constants"], "in_general": "The elastic constants, from strained cells in the ground state's own method, give the speeds and the Debye temperature. Cahill's model gives the conductivity of a glass, and Slack's formula a rough one for the crystal, with no scattering calculated and the anharmonicity guessed from Poisson's ratio. In our test on 51 measured crystals, with r²SCAN's elastic constants, Slack's was typically off by a factor of 2.6, either way. The ground state's own program gives the stresses. Our own scripts fit the elastic constants to them, and apply the published formulas."}, "structure": {"cell": {"a": 4.065}, "sites": [["Al", "4a", 0, 0, 0]], "relaxed_in": "RPBE", "starting_structure": "a measured one from the Crystallography Open Database"}, "values": {"longitudinal_sound_speed_of_a_polycrystal_in_km/s": 6.56, "shear_sound_speed_of_a_polycrystal_in_km/s": 3.3, "Debye_mean_of_the_sound_speeds_in_km/s": 3.7, "highest_sound_speed_in_any_direction_in_km/s": 6.68, "lowest_sound_speed_in_any_direction_in_km/s": 3.06, "acoustic_impedance_of_a_polycrystal_in_MRayl": 17.5, "Debye_temperature_from_the_elastic_constants_in_K": 430, "least_lattice_thermal_conductivity_at_300_K_by_Cahill's_model_in_W/(m_K)": 0.96, "lattice_thermal_conductivity_at_300_K_by_Slack's_formula_in_W/(m_K)": null}, "notes_on_the_results": {"notes": ["Sound, from the elastic constants by the DFT code's RPBE: in a polycrystal 6.56 km/s lengthwise and 3.30 in shear, from a bulk modulus of 76.1 GPa, a shear modulus of 29.1 GPa and a density of 2.67 g/cm³. Its acoustic impedance is 17.5 MRayl.", "The three waves' speeds in km/s are 6.41, 3.48 and 3.48 along a. Over all directions they range from 3.06 to 6.68.", "Debye temperature: 430 K, from a mean speed of 3.70 km/s, which is over the single crystal's directions and weights the slowest waves most.", "Cahill's model gives 0.96 W/(m K) at 300 K for the conductivity that its lattice would have as a glass, which is roughly the least that it could have.", "In RPBE it is a metal, whose electrons carry and scatter heat, so Slack's estimate is left out."]}, "run_times": {"this_calculation": ["RPBE relaxation in a fixed cell for the elastic constants, 2 runs (1 atom, 28×28×28 k-mesh, 1 step): 4 s each on 4 vCPUs (AMD EPYC)."]}}